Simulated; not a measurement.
{"formula": "Yb2CdSe4", "space_group": "Fd-3m", "property": "plasma frequency and Fermi velocity", "method": {"name": "r²SCAN+rVV10", "program": "The DFT code and BoltzTraP2 26.3.1", "known_error": "In our tests on 28 metals, its plasma frequencies missed the measured ones by 13% in the median and were mostly too high, most of all in the magnets Fe and FeSn, at 1.7 and 2.6 times the measured."}, "notes": ["BoltzTraP2 interpolated the bands from 486 irreducible k-points. The sums over the Fermi surface are at 300 K, without spin–orbit coupling, averaged over magnetic domains. The plasma frequency is Drude's, unscreened. All electrons are taken to have one mean free path λ, which isn't calculated. Correlations that make electrons heavier are left out.", "These are the figures of the magnetic order that is given, and can change much with that order.", "The remaining notes are on the crystal's structure and ground state.", "r²SCAN binds trivalent Yb too weakly, by about 0.6 eV for each Yb atom beyond its usual error, and divalent YbCl₂ by 0.4, in our tests against measurement. It also puts Yb's filled 4f levels too high, which narrows the gap of a compound of divalent Yb or closes it.", "r²SCAN+rVV10 can give a metal moments that are too large, or that the real one lacks, and can choose the wrong order."], "caution": "The crystal's structure or ground state is in some doubt; see the notes after the results.", "values": {"plasma_frequency_eV": 0.8, "rms_fermi_velocity_1e5_m_per_s": 1.22, "resistivity_times_mean_free_path_1e-16_ohm_m2": 116}, "structure": {"origin_choice": 2, "cell": {"a": 11.569}, "sites": [["Yb", "16c", 0, 0, 0], ["Cd", "8b", 0.375, 0.375, 0.375], ["Se", "32e", 0.2433, 0.2433, 0.2433]], "relaxed_in": "r²SCAN+rVV10", "starting_structure": "a measured one from the Crystallography Open Database"}, "ground_state": {"method": "r²SCAN+rVV10", "program": "dft", "energy_above_hull_meV_per_atom": 66, "magnetic_order": "antiferromagnetic", "kind_of_order_is_decided_in_this_method": false}, "notes_on_the_results": {"notes": ["On their own k-mesh, these sums have 0.46 states per eV and atom at the Fermi level.", "The remaining notes are on the crystal's structure and ground state.", "The magnetic order is undecided, since the lowest states are too close to rank with confidence.", "In its magnetic order, a distortion shifts atoms by up to 0.01 Å, which is averaged out in the structure that is given.", "With an open 4f shell on Yb, the crystal may really have a gap: in our tests r²SCAN left none in NaYbS₂, to which HSE06 gave 2.2 eV.", "Spin–orbit coupling takes the ground state's density of states at the Fermi level from 0.52 to 0.86 per eV per atom. So large a change may come from a sharp peak, and is then unreliable."]}, "run_times": {"this_property": ["r²SCAN+rVV10 single point with band energies, 15 runs (28 atoms, 108 k-points, spin-polarised): from 67 s (bands at 18 k-points) to 8.5 min (bands at 160 k-points) on 16 vCPUs, summing to 63 min.", "BoltzTraP2, band interpolation and Boltzmann transport, 5 runs (28 atoms): from 3 s (20 bands, 18 irreducible k-points) to 5 s (24 bands, 486 irreducible k-points) on 4 vCPUs (AMD EPYC), summing to 18 s.", "Together these used 17 vCPU-hours."]}}